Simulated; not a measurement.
{"formula": "Zr2Zn3Al", "space_group": "Fmmm", "property": "orbital make-up of the electronic states", "method": {"name": "r²SCAN, with Löwdin's projections of the states", "program": "our DFT code", "known_error": "In our tests on 61 crystals, our DFT code and VASP agreed within 0.05 eV on a centre and 1 point on a share nine times in ten, but another choice of orbitals often changes a share by 10 to 60% of itself, and typically moves a centre by 0.1 eV, or by 0.3 for an early metal's d and 0.7 for a metal's p."}, "notes": ["Our DFT code projects the states on free atoms' orbitals, made orthogonal by Löwdin's method, and our own script averages over energy, so counts and shares are approximate.", "A shell's centre is the mean energy of the middle 80% of its filled states, over all its element's atoms, and its marks are the means around their 10% and 90% points. Its count includes its share of the bonds, so a formally empty shell has one too.", "In our tests against measurement (in arXiv:1505.05245 and arXiv:2007.11150), r²SCAN put the d states of Zn and Cd 1.6 to 3.2 eV too high.", "Energies are from the Fermi level, and states are counted down to −17 eV. A shell may have gaps between its marks, so its centre is a mean and needn't be a level. Weight in a distant band can pull a mark far out, and the centre too.", "Densities of states are of both spins, and are converged to about 5%, except beside narrow peaks and in dips. Those at the Fermi level are averaged over about 0.1 eV, so beside a steep edge they take in its tail.", "The rest of the states lies in shells that aren't named, such as most elements' outer s, or in no orbital, as between the atoms. Most metals' empty p shells aren't projected on, so their neighbours' counts and shares take in part of that weight."], "values": {"filled_shells": {"Zr 4d": {"electrons_per_atom": 3.5, "centre_eV": -1.74, "lower_mark_eV": -5.4, "upper_mark_eV": -0.3}, "Zn 3d": {"electrons_per_atom": 9.9, "centre_eV": -7.27, "lower_mark_eV": -7.7, "upper_mark_eV": -6.8}, "Al 3p": {"electrons_per_atom": 3.0, "centre_eV": -2.56, "lower_mark_eV": -6.3, "upper_mark_eV": -0.7}}, "states_at_the_fermi_level_per_eV_per_atom": 0.44, "mean_states_per_eV_per_atom_in_ranges_from_the_fermi_level": {"−1.5 to 0 eV": 0.69, "−0.3 to 0 eV": 0.56, "0 to 0.3 eV": 0.38, "0 to 1.5 eV": 0.35}, "shares_at_the_fermi_level_percent": {"Zr 4d": 76, "Al 3p": 6, "Zn 3d": 2, "the rest": 16}, "states_at_the_fermi_level_per_eV_per_atom_of_its_element": {"Zr 4d": 1.0, "Zn 3d": 0.016, "Al 3p": 0.15}}, "structure": {"cell": {"a": 6.474, "b": 8.595, "c": 14.882}, "sites": [["Zr", "8f", 0.25, 0.25, 0.25], ["Zr", "8g", 0.2473, 0, 0], ["Zn", "8i", 0, 0, 0.1656], ["Zn", "16m", 0, 0.2485, 0.0827], ["Al", "8i", 0, 0, 0.3337]], "relaxed_in": "r²SCAN", "starting_structure": "a guess, made by putting other elements into a known structure and scaling its cell"}, "ground_state": {"method": "r²SCAN", "program": "our DFT code", "energy_above_hull_meV_per_atom": 14, "magnetic_order": "none"}, "notes_on_the_results": {"notes": ["Within 1.5 eV of the Fermi level the density of states, per eV and atom and averaged over about 0.1 eV, is highest (0.82) at −0.75 eV. It stays above half of that from −2.12 to +0.08 eV, which reaches beyond those 1.5 eV. Within 1.5 eV of the Fermi level it is lowest (0.27) at +0.75 eV."]}, "run_times": {"this_property": ["Our DFT code, r²SCAN single point with density of states (12 atoms, 7×7×7 k-mesh, 14×14×14 k-mesh for the density of states): 85 s on 16 vCPUs (Intel Xeon)."]}}